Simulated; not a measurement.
{"formula": "Mg3TiPd4", "space_group": "P4/mmm", "property": "optical response and colour of a metal", "method": {"name": "r²SCAN", "program": "dft", "known_error": "In our tests on 21 metals, its reflectance near 633 nm missed the measured one by 4 percentage points in the median, but by 19 to 28 in copper, TiN and AuAl₂, and in an earlier test by 38 in VN."}, "notes": ["The spectrum is that of independent particles, without local fields or spin–orbit coupling. The free electrons' damping isn't calculated, but taken as 0.1 eV. The transitions between bands are smeared by 0.1 eV, and their lifetimes, which would smooth peaks and dips, are left out.", "A reflectance is a flat surface's at normal incidence, and the colour is that of its mirror reflection in daylight. They and ε are means over polarisations. The film is free-standing and has that mean ε, and the sunlight is AM1.5G. The sphere is far smaller than the wavelength, and a value for a range is a mean over photon energy.", "The lowest plasmon is taken as the first energy at which ε₁ rises through zero with an ε₂ under 2, or under 5 if that zero is sharp. The strongest peak of energy loss can lie far higher. Over 8 eV ε₁ often grazes zero, so the plasmon can be many eV wide, and another zero could have counted. Its energy hasn't been tested against measurement."], "structure": {"cell": {"a": 3.127, "c": 12.975}, "sites": [["Mg", "1a", 0, 0, 0], ["Mg", "2g", 0, 0, 0.2496], ["Ti", "1b", 0, 0, 0.5], ["Pd", "2h", 0.5, 0.5, 0.1254], ["Pd", "2h", 0.5, 0.5, 0.3839]], "relaxed_in": "r²SCAN", "starting_structure": "a calculated one from the Alexandria database"}, "values": {"unscreened_plasma_energy_of_free_electrons_eV": 4.85, "least_unscreened_plasma_energy_over_polarisations_eV": 4.75, "polarisation_of_plasmon_and_onset": "none, as they are those of the mean ε", "lowest_plasmon_eV": 12.38, "interband_onset_eV": null, "reflectance_percent": {"450 nm": 50, "550 nm": 58, "633 nm": 63, "650 nm": 64}, "permittivity_at_633_nm": {"ε1": -7.9, "ε2": 13}, "interband_ε2": {"0.5 eV": 104, "0.75 eV": 52, "1 eV": 34, "1.25 eV": 23, "1.5 eV": 18, "2 eV": 12, "3 eV": 7.9, "5 eV": 6.9}, "plasmonic_quality_−ε1/ε2_at_633_nm": 0.63, "colour_CIELAB": {"L*": 81, "a*": 0, "b*": 7, "C*": 7}, "sunlight_absorbed_by_an_opaque_piece_percent": 34, "daylight_through_a_10_nm_film_percent": 35, "width_of_hyperbolic_range_eV": 0.0, "absorption_of_a_small_sphere_in_water_um2_per_um3": {"400 to 700 nm": 26, "700 to 1350 nm": 5.0}, "mean_interband_ε2_from_800_to_2500_nm": 41}, "ground_state": {"method": "r²SCAN", "program": "dft", "energy_above_hull_meV_per_atom": 7, "magnetic_order": "none"}, "notes_on_the_results": {"notes": ["The free electrons' plasma energy is 4.85 eV (4.9 across c and 4.8 along c). The mean ε₁ first rises through zero at 3.34 eV, but with an ε₂ of 7.3 that is too damped to count as a plasmon. The lowest zero that is sharp, or has little loss, is the plasmon at 12.38 eV. By axis, the lowest plasmons are: none under 8 eV (a zero at 3.39 eV is too damped) across c and 3.27 eV along c.", "Up to 8 eV, the mean ε₂ of the transitions between bands has a local peak of 9.8 at 4.5 eV. It is already over 1 at 0.3 eV, the lowest energy that is looked at, so no onset is given. A clear window, in which it stays under 1 just above the plasmon, is looked for only where the plasmon lies under 5 eV.", "At 633 nm, by axis, ε is −5.4 + 14i across c and −13 + 9.6i along c. Depending on the polarisation, it reflects 57% across c and 74% along c, a contrast of 17 points.", "Between 0.5 and 5 eV, a small sphere of it in water absorbs with its most prominent peak at 3.10 eV, where its cross-section for each volume is 45 μm² per μm³ and ε is −2.2 + 4.4i for the polarisation that absorbs most. By 5 eV that cross-section has risen further, to 79. The sphere's plasmon needs ε₁ near −3.5 and a small ε₂.", "From 3.70 eV to 4.47 eV, ε₁ is negative for one polarisation and positive for another, and that is the widest of several such stretches. But to count as hyperbolic it has to be larger in size than ε₂ in both, and no such range is 0.05 eV wide. Within that stretch it comes nearest at 4.14 eV, where ε is −2.5 + 8.9i across c and 2.2 + 7.8i along c."]}, "run_times": {"this_property": ["r²SCAN single point with independent-particle optics (8 atoms, 484 k-points, 64 empty bands): 19 min on 4 vCPUs (AMD EPYC)."]}}